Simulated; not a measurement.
{"formula": "Ca2LaAu2", "space_group": "P4/mbm", "property": "relaxed structure and formation energy", "method": {"name": "r²SCAN", "program": "our DFT code", "known_error": "On alloys and other crystals with few anions or none in our tests, it missed measured formation enthalpies by 0.05 eV per atom and volumes by 1.5% on average. Its competing phases and elements may have used any of our builds. Put on one zero, their energies agreed within 0.13 meV per atom in nine of ten, but about one magnetic run in fifty ended in another state."}, "notes": ["A learned potential took the relaxation's first steps, and DFT finished it. No distortion of lower symmetry was looked for, except any that an order of spins or orbitals brings, so the crystal may be unstable against one.", "The values with spin–orbit coupling rest on a further run, with no atom moved. All the others leave it out. In our tests on six compounds, our DFT code and VASP differed by 0.01 eV per atom on average in the coupling's effect on the formation energy.", "The hull is built from a list of measured and predicted phases of these elements, in the same method. Most of those were relaxed by a learned potential and then loosely by DFT, which in a few left the potential's cell as it was.", "In our tests the cohesive energies of 22 transition metals missed by 0.4 eV per atom on average, and a compound carries its elements' errors in proportion.", "The states at the Fermi level are averaged over about 0.1 eV.", "The formation energy is relative to fcc Ca, double hcp La and fcc Au.", "Our list of phases has no other structure of this formula, so none was compared."], "structure": {"cell": {"a": 7.916, "c": 4.464}, "sites": [["Ca", "4g", 0.1612, 0.6612, 0], ["La", "2b", 0, 0, 0.5], ["Au", "4h", 0.3691, 0.8691, 0.5]], "relaxed_in": "r²SCAN", "before_relaxation": {"source": "a calculated one from the Alexandria database", "space_group": "P4/mbm", "cell": {"a": 8.018, "c": 4.414}, "sites": [["Ca", "4g", 0.1608, 0.6608, 0], ["La", "2b", 0, 0, 0.5], ["Au", "4h", 0.3666, 0.8666, 0.5]]}}, "values": {"formation_energy_eV_per_atom": -0.698, "energy_above_hull_meV_per_atom": 50, "cohesive_energy_eV_per_atom": 3.69, "band_gap_eV": 0.0, "states_at_fermi_level_per_eV_per_atom": 0.71, "unenhanced_sommerfeld_coefficient_mJ_per_K2_per_mol_of_atoms": 1.67, "density_g_per_cm3": 7.28, "volume_Å3_per_atom": 27.98, "magnetic_order": "none", "formation_energy_with_spin_orbit_eV_per_atom": -0.712, "band_gap_with_spin_orbit_eV": 0.0, "states_at_fermi_level_with_spin_orbit_per_eV_per_atom": 0.78, "dimensions_of_bonding": 3, "is_polar": false, "nearest_neighbours_Å": {"Au–Au": 2.93, "La–Au": 3.1, "Ca–Au": 3.22}, "neighbours": {"Ca": "6 Au (4 at 3.22 and 2 at 3.23 Å), 1 Ca at 3.61 Å and 4 La at 3.72 Å", "La": "4 Au at 3.10 Å and 8 Ca at 3.72 Å [distorted cuboctahedron]", "Au": "1 Au at 2.93 Å, 2 La at 3.10 Å and 6 Ca (4 at 3.22 and 2 at 3.23 Å)"}, "lowest_mixture_of_other_formulas": [{"formula": "LaAu", "space_group": "Cmcm", "share_of_atoms": 0.4, "formation_energy_eV_per_atom": -0.9, "structure_is_from": "the Materials Project"}, {"formula": "Ca5Au3", "space_group": "I4/mcm", "share_of_atoms": 0.32, "formation_energy_eV_per_atom": -0.71, "structure_is_from": "the Materials Project"}, {"formula": "Ca5Au2", "space_group": "C2/c", "share_of_atoms": 0.28, "formation_energy_eV_per_atom": -0.573, "structure_is_from": "the Materials Project"}], "energy_above_that_mixture_meV_per_atom": 50}, "notes_on_the_results": {"notes": ["No lower state came from starting with parallel or opposed spins."]}, "run_times": {"relaxation_and_ground_state": ["The learned potential PET-MAD, first guess at the structure, which DFT may not use (10 atoms): 11 s on 4 vCPUs (AMD EPYC).", "Our DFT code, r²SCAN single point, 7 runs (10 atoms): from 12 s (45 k-points, spin-polarised) to 28 s (128 k-points, spin-polarised, light settings) on 4 vCPUs (AMD EPYC), summing to 2.3 min.", "Our DFT code, r²SCAN single point, 3 runs (20 atoms, 64 k-points, spin-polarised, light settings): 16 to 22 s each on 16 vCPUs (AMD EPYC), summing to 58 s.", "Our DFT code, r²SCAN relaxation (10 atoms, 160 k-points, 5 steps): 11 s on 16 vCPUs (AMD EPYC).", "Our DFT code, r²SCAN single point with band energies (10 atoms, 160 k-points, bands at 90 k-points): 21 s on 16 vCPUs (AMD EPYC).", "Our DFT code, r²SCAN single point with density of states (10 atoms, 64 k-points, 512-point k-mesh for the density of states): 34 s on 4 vCPUs (AMD EPYC).", "Our DFT code, r²SCAN+SOC single point with density of states (10 atoms, 64 k-points, 512-point k-mesh for the density of states): 25 s on 16 vCPUs (AMD EPYC).", "Together these used 43 vCPU-minutes."]}}